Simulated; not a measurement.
{"formula": "Ba3Te2", "space_group": "R-3m", "property": "magnetic ground state among collinear orders", "method": {"name": "r²SCAN+rVV10", "program": "dft", "known_error": "On metals with no moment on V to Ni or in an f shell in our tests, it told rightly whether a magnet has a net moment or is an antiferromagnet in 4 of 7, gave moments to 7 of 18 that have no magnetic order, and made weak magnets' moments several times too large. Its competing phases and elements may have used any of our builds. Put on one zero, their energies agreed within 0.13 meV per atom in nine of ten, but about one magnetic run in fifty ended in another state."}, "notes": ["The moments are spins alone, and a site's is that within a sphere whose radius is about 0.4 of its atom's shortest bond.", "A label such as Ba2 counts that element's sites, in the structure's order.", "The polarisation is averaged over about 0.1 eV.", "The values leave out spin–orbit coupling.", "r²SCAN+rVV10 can give a metal moments that are too large, or that the real one lacks, and can choose the wrong order."], "caution": "Some of these results are doubtful; see the notes after them.", "structure": {"cell": {"a": 4.891, "c": 36.532}, "sites": [["Ba", "3a", 0, 0, 0], ["Ba", "6c", 0, 0, 0.2213], ["Te", "6c", 0, 0, 0.3897]], "relaxed_in": "r²SCAN+rVV10", "starting_structure": "a calculated one from the Alexandria database"}, "values": {"magnetic_order": "ferrimagnetic", "kind_of_order_is_decided_in_this_method": false, "net_moment_μB_per_formula_unit": 0.05, "magnetisation_T": 0.002, "site_moments_μB": {"Ba2": [0.06, -0.06]}, "spin_polarisation_at_fermi_level_percent": 6, "list_of_orders": [{"order": "the ground state's order", "energy_meV_per_magnetic_atom": -50}, {"order": "no moments", "energy_meV_per_magnetic_atom": 0}]}, "ground_state": {"method": "r²SCAN+rVV10", "program": "dft", "energy_above_hull_meV_per_atom": 60}, "notes_on_the_results": {"notes": ["By their coarse meshes of k-points, the list's energies can be several meV off.", "The magnetic order is undecided, since the states that were compared may fill their orbitals differently. The values are for the one that ends lowest. Spins are opposed in 1/3 of the Ba2–Ba2 pairs at 4.89 Å and in all at 6.92 Å.", "This is the lowest state found from seven collinear starts. The list's distances and energies, per magnetic atom, are from rougher runs with fewer k-points, on the structure relaxed from parallel spins. With the two compared states relaxed and with the full k-points, the best other state whose large spins aren't parallel, which has no moments, lies 54 meV per magnetic atom higher. The atoms that count as magnetic here are 2/3 of the Ba.", "The list has an opposed order 50 meV per magnetic atom below parallel spins, and no final run has, so they probably reached different fillings of the orbitals. So the order is in doubt, and the final runs' difference needn't be a coupling of the spins."]}}